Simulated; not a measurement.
{"film": "NiAl", "face": "NiAl(100)", "precursor": "Ni(acac)2", "co_reactants": ["Al(N(CH3)2)3", "H2"], "abbreviations": {"Hacac": "acetylacetone (enol), C5H8O2", "acac": "acetylacetonate, C5H7O2"}, "about": "A calculated cycle of thermal atomic layer deposition (ALD), in growth on one face of the film itself, so it says nothing of nucleation on another material. Its values are calculated, and use a measurement only where they say so. The precursor and the process may never have been tried, and volatility wasn't calculated. * marks an adsorbed species, (g) a gas and (s) a solid. Formulas show which atoms are joined, and no multiple bonds.", "caveat": "In rev-vdW-DF2's tests of this slab with Cl, CO and an adatom, a finer k-mesh than the energies' moved an energy of adsorption by up to 0.02 eV (1.4%), a wider cell (where the site was the same) by 0.007 eV (0.4%), and more held layers by 0.03 eV (1.9%), where the percentages are of those energies' mean size.", "series": ["Thermal ALD on NiAl(100) with Al(N(CH3)2)3 and then H2, in which the metal's precursor changes", "Thermal ALD on NiAl(100) from Ni(acac)2, in which the co-reactant changes", "Thermal ALD from Ni(acac)2 and Al(N(CH3)2)3 and then H2, in which the film or its face changes"], "conditions": "Ni(acac)2 at 10 Pa for 2 s, then Al(N(CH3)2)3 at 100 Pa for 10 s, then H2 at 100 Pa for 10 s, each followed by 5 s in vacuum. Single Al(N(CH3)2)3 units are in equilibrium with larger molecules, which are taken to land as such units with no barrier.", "method": {"slab": "The slab was cut from the crystal at rev-vdW-DF2's lattice (a = 2.881 Å), and is 8.6 Å thick, with its lowest 57% of atoms held and Al outermost. In rev-vdW-DF2 its surface energy is 26% above that of the lowest face that was tried, (110), at chemical potentials midway between those of the film's equilibria with its two neighbouring solids.", "dft": "Plane-wave PAW DFT in our DFT code. Each adsorbed fragment and each step was calculated alone on a slab about 11 to 14 Å wide. Learned potentials proposed poses and paths, and rev-vdW-DF2 gave the structures and the adsorbates' harmonic vibrations. r²SCAN+rVV10, optB88-vdW and RPBE are single points on those. optB88-vdW is close kin to rev-vdW-DF2, so their agreement shows little. RPBE has no dispersion, and can leave a molecule unbound on those structures, which acts as a false barrier to its landing, so its kinetics means little for bulky precursors.", "network": "The steps were listed by rule: the loss of each ligand, the scissions of small fragments, chosen transfers of H and of ligands, and the ways to volatile products. A step outside that list may be faster. A metal complex or silane that any of our cycles doses is taken only in the pose in which it lands, even where a step makes it on the face. Some have a form that is lower by 0.2 to about 2 eV, so such a step can be far too slow. A larger ligand breaks down only by the one or two routes that a rough search with the learned potential PET-MAD found easiest, and takes H in one order. That choice matters: for one Ru precursor, adding other cycles' carbon fragments cut the growth 7 to 600 times, and the precursor's own deposition thousands of times. The co-reactant by itself runs on all this cycle's steps, which depend on the precursor's ligands, so its own deposit, and whether growth counts as self-limited, can differ greatly between cycles on one face.", "rates": "Harmonic transition-state theory, on the adsorbates' own modes less a saddle's lowest, with those under 50 cm⁻¹ raised to that, and ideal gases with their full entropy. There's no tunnelling, and equivalent paths count once. Diffusion and a molecule's landing in its adsorbed state are assumed to have no barrier. An atom joins or leaves a solid, with no barrier, as a bare adatom. On a flat face a lone one usually lies well above the solid, so the last ligand may leave more easily at a real step or island. A metal atom can also do so with one of the face's O, as at a kink, and in a further run with one halogen. Either can give etching, which may or may not be real. Where DFT's layers of a compound film's own elements, or of Al or Zn, gather into islands, atoms also pass straight between those and the solids, which can speed etching as well as growth, though a step's values are a lone adatom's. Other atoms first have to leave theirs.", "simulation": "Our own mean-field rate equations, with 15 sites a nm² and nothing fitted to measurements, ran from the clean face for up to 100 cycles. Residues can go on building up for thousands, so even a growth that isn't marked as still changing may later fall, or stop. By-products never return, one with a metal, Si or B but no C or H leaves no faster than its vapour pressure in that functional allows (where it isn't also a reactant, and the calculated solids and 100 Pa of O2 can make it up; RPBE's is often many powers of ten above the others', and can give false etching), and the face keeps its structure. In a cycle, residues stay on top and block the face, and a solid that their chemical potentials favour is only noted. The precursor was also run by itself, on the steps that all its cycles on this face share, and once more with its metal's carbides, nitrides, oxides and phosphides free to grow and one atomic layer of the film within reach. Any carbon of its own can also become graphite, with no barrier, in a third such run, and in no other. In those three its own O, and its N except on a nitride, are crowded as its other fragments are. No other solid has a surface of its own, so the model can miss the growth of an oxide that ends a real window. The cycles ended sooner only where they repeated exactly, or were very slow to integrate. Any others are marked as still changing if their deposit varied by over 5% plus 0.005 atoms a nm² in the last 30, unless they swing. A swing's mean can depend on the time steps. The metal and each calculated compound of the film's two elements can grow, with no barrier to nucleation or to mixing, though a bare metal atom reaches a compound only through its pure solid, and one atomic layer of the earlier film can react in each cycle, or in the whole of a reactant's run by itself. Many windows rest on that depth. Bare foreign adatoms that are under 1e-20 a site name no solid, unless the face also holds islands of them, or bare carbon chains.", "crowding": "A fragment's binding weakens as in DFT's layers of it, or of one with the same two or more atoms other than H, and steeply beyond the densest, which a small cell can make too sharp for a large ligand. Any other, and NH3, is raised by the layer's spreading pressure times its van der Waals footprint, and if it's volatile by at most its binding. Any attraction in DFT's layers is left out, unless single atoms gather into islands. A gas with a calculated vapour pressure counts as volatile above 1e-4 Pa, a sharp switch that can itself start or stop the growth. Only this cycle's own layers lend their curves, so another cycle on this face may crowd the same fragment differently. A molecule that may lie on top of the layer takes almost no room, so one that evaporates slowly can pile up past a layer. A metal complex's saddle is raised as its reactants are, and any other by the mean of its two sides. There are no hydrogen bonds between unlike species, so NH3 and H2O are hindered too much. In 5678 of our rev-vdW-DF2 calculations of a fragment or a saddle in a layer of another, made after this rule was chosen, the mean rise was 0.52 eV, and 0.80 eV by this rule, whose mean error was 0.50 eV (77% of the rises' mean size). 40% of those layers were of O, CO, Cl or F, and 75% on pure metals. A full layer can jam, since a step's products need their whole size in it, which can give a false lack of growth. Growth can be very sensitive to those sizes: making one residue 7% smaller cut one cycle's a hundredfold, and giving fragments that differ only in H their own sizes, in place of one, moved some onsets by over 200 K, in several functionals alike. The model also assumes that H crowds only H, that bare metal atoms crowd only each other, that a co-reactant's own O, N, halogen, Si, B, Al or Zn species crowd only each other (but for O beside a halide or oxide precursor), and that all the rest crowd each other. In DFT's layers those groups do crowd each other. The assumption stands in for a real layer's defects and for reactions on top of it, so the groups' amounts can add up to more than a real face holds. One further run has a single group. Where a layer was calculated in two cells, and its lone fragment binds more strongly in the wider one than in the narrower, that gain is left out, as is any smaller repulsion."}, "checks_against_measurements": ["This model missed our pass mark against published processes (70% of each outcome right, and temperatures within 50 K, better than guessing their median and 75% in order). So did an earlier version, whose cases guided its changes. It ran at its own doses, on flat faces, and is fitted to no case, but wasn't built blind to any. Growth counted, self-limited or not, at any temperature that the paper tried, unless one foreign solid stayed favoured. The figures are rev-vdW-DF2's. Its new cases are too few for a pass. Of 6 processes that grew the metal, it grew it in 3, but all of those are just old cases with one more dose. In 6 that grew an oxide or a nitride, it grew no metal, but nothing else either. For 7 precursors, its temperatures of decomposition were a mean 219 K from the published ones (42% of the absolute temperature; +162 K with its sign), or 120 K (23%; +40 K) if their carbon can become graphite, against 85 K for guessing their median. Many of the published ones are only upper bounds, and one is disputed. On the old cases, which are no test of the changes, it grew the metal in 19 of the 24 that did (RPBE in 4, and rev-vdW-DF2 in 2 if every adsorbate crowds every other), and wrongly in 3 of the 11 that didn't. It was off by 78 K (16%; +58 K) in 18 lowest reported temperatures of growth, against 47 K for guessing, and by 267 K (50%; +255 K) in 8 of decomposition, or 126 K (24%; +37 K) with graphite, against 86 K. Temperatures outside 50 to 650 °C count as those ends, and without graphite 9 of the 15 precursors didn't decompose below 650 °C. Most of the processes that grew the metal burn the ligands of Ru, Rh or Ir, and none confirms the model's growth from a chloride, or of a silicide or an aluminide.", "The model also missed our pass mark on published processes for Co, Cu, Ni, Pt, W and four nitrides, with no silicide or aluminide among them. They were listed beforehand, but the model was then changed after runs on closely related cycles, and a few weren't calculated. In rev-vdW-DF2 it grew the metal in 13 of 15 that did (7 if every adsorbate crowds every other, and 4 in RPBE), though two of those were only a Cu precursor's own decomposition. The count stayed at 13 until more of nitrogen's steps were added, which made it 14, but that came after these results had been seen, so the gain is no test. It grew the metal in just 2 of 12 more that had been set aside as poorer tests. It grew a conducting nitride in 2 of 10 that did, and only from 450 °C. Of 28 that gave an oxide, another nitride or nothing, it wrongly grew the conductor in 11 (4 with that crowding), and nothing in 14. With O₂ or O₃ as the only co-reactant, all 12 processes of Co, Cu, Ni and W really gave oxides, but it gave the metal in 7. It was off by a mean 122 K (23% of the absolute temperature; +89 K with its sign) in 11 lowest reported temperatures of growth, most of all on the nitrides, against 79 K for guessing their median. In 11 temperatures of decomposition, many only bounds and none on Cu or Ni, it was off by 264 K (51%; +264 K), or 135 K (26%; +84 K) with graphite, against 66 K. Those figures count as 650 °C the 2 that didn't grow below that, and the 7 that didn't decompose (1 with graphite).", "Against the tabulated enthalpies of 26 whole reactions of 12 precursors (halides, carbonyls and RuO₄), for each molecule of precursor, the mean absolute error was 1.57 eV (47% of the mean size) in rev-vdW-DF2, 1.59 (47%) in r²SCAN+rVV10, 1.94 (57%) in optB88-vdW and 1.76 (52%) in RPBE. Every one was too far uphill in every method, so the methods' spread doesn't show this error. VASP repeated three of them in all but RPBE, and was a further 0.05 to 0.36 eV uphill (2% to 13% of the error). In rev-vdW-DF2, 93 differences between them of over 0.3 eV (5.1 on average) were 15% off, and 95% had the right sign. So rev-vdW-DF2 missed our pass mark (0.5 eV and 15%). For 3 that burn two precursors' ligands, the mean absolute error was 5.53 eV (8.9% of the mean size) in rev-vdW-DF2, 4.46 (7.1%) in r²SCAN+rVV10, 5.67 (9.1%) in optB88-vdW and 4.88 (7.8%) in RPBE. So rev-vdW-DF2 missed our pass mark (the same).", "Against 15 barriers of small molecules on Ru, Rh, Ir and NiAl, derived from measurements (three are those of functionals that match molecular beams, one of them RPBE), the mean absolute error was 0.41 eV (46% of the mean size) in rev-vdW-DF2, 0.50 (55%) in r²SCAN+rVV10, 0.35 (39%) in optB88-vdW and 0.16 (18%) in RPBE. On average rev-vdW-DF2 put the 7 from the gas 0.56 eV (77%) too low, the 5 splittings on the surface 0.29 eV (31%) too low and the 3 recombinations 0.28 eV (22%) too high. In rev-vdW-DF2, 29 differences between them of over 0.2 eV (0.87 on average) were 58% off, and 86% had the right sign. So rev-vdW-DF2 missed our pass mark (0.2 eV and 25%, with differences under 50% off and 85% right in sign). RPBE met it. Trends between faces are barely tested. No measured case had a halogen, a precursor or a large ligand, or was on Mo or a silicide.", "Against 9 binding energies of H, O and small molecules on Ru, Rh and Ir, derived from measurements, the mean absolute error was 0.33 eV (29% of the mean size) in rev-vdW-DF2, 0.49 (43%) in r²SCAN+rVV10, 0.33 (29%) in optB88-vdW and 0.29 (25%) in RPBE. In rev-vdW-DF2, all of them were too strong. RPBE's error is mostly that of NH₃ and two alkanes, which it binds too weakly or not at all. In rev-vdW-DF2, 7 differences between them of over 0.2 eV (0.61 on average) were 25% off, and 100% had the right sign. So rev-vdW-DF2 missed our pass mark (0.2 eV and 25%, with differences under 50% off and 85% right in sign). Trends between faces are barely tested. No measured case had a halogen, a precursor or a large ligand, or was on Mo or a compound."], "this_network": {"fragments": 102, "steps": {"with a saddle": 150, "with no saddle on their lowest proposed path": 2, "with an estimated top": 4}, "layers": 20}, "how_steps_are_given": "Each functional's list is the reaction energy and the barrier (electronic, in eV), and log10 of the rate constant per second at 200, 300 and 400 °C. All are for the bare face, and count from reactants that lie apart, so crowding changes them. A rate is the constant times each reactant's coverage, and a landing's is for one site at its dose's pressure. The bonds and the prefactor are rev-vdW-DF2's, and the prefactor goes with the electronic barrier at 300 °C. The lists of fastest steps rank only scissions, chosen transfers and desorption, and not additions or most other reverse steps, which may be faster.", "cycle": {"simulation": "rev-vdW-DF2's at 400 °C", "outcome": "no growth of NiAl, with solid Al2O3 favoured; the co-reactant by itself, from the clean face, goes on depositing its own metal", "route": "A closed route for one unit of film, which doesn't run at any useful rate. It's pieced together from the commonest steps in any of that simulation's cycles, with a preference for taking up a co-reactant and for ordinary by-products.", "net": {"reaction": "Ni(acac)2(g) + 3/2 [Al(N(CH3)2)3]2(g) + 5/2 H2(g) → NiAl(s) + 2 Al(N(CH3)2)2(acac)(g) + 5 HN(CH3)2(g)", "electronic energy, and free energy at 200, 300 and 400 °C with each gas at 1 bar, in eV": {"rev-vdW-DF2": [-1.48, -3.48, -3.95, -4.41], "r²SCAN+rVV10": [-1.4, -3.4, -3.87, -4.33], "optB88-vdW": [-0.88, -2.88, -3.36, -3.82], "RPBE": [-3.52, -5.52, -5.99, -6.45]}, "agreement": "The functionals agree on the sign at 300 °C, where they differ by up to 2.63 eV, or 61% of its mean size.", "by_other_methods": {"about": "Enthalpy at 298 K, partly from measurement. The gases and the solid's free atoms are in each method, in Gaussians, with rev-vdW-DF2's vibrations. The atoms condense by their elements' measured enthalpies of sublimation (CRC Handbook, 2000), and a compound forms from its elements in rev-vdW-DF2. It has no spin–orbit coupling, whose lowering of a heavy atom would put deposition further downhill. No rate or simulation uses it. Against the tabulated enthalpies of 12 reductions of gaseous halides and oxides by H₂, the mean absolute error was 0.46 eV (20% of the mean size) in ωB97M-V, 0.55 (23%) in ωB97M(2) and 0.35 (15%) in CCSD(T). So ωB97M-V missed our pass mark (0.5 eV and 15%). On the 26 reactions by which the slabs' methods were checked, the mean absolute error was 0.72 eV (21% of the mean size) in ωB97M-V, 0.85 (25%) in ωB97M(2) and 0.32 (9.4%) in CCSD(T). On the 3 that burn ligands, the mean absolute error was 1.68 eV (2.7% of the mean size) in ωB97M-V, 1.68 (2.7%) in ωB97M(2) and 0.32 (2.1%) in CCSD(T) (on the 1 that gave a value). No scored case had Rh or Ir. The double hybrid ωB97M(2) can break down on Ni and Co complexes: it gives 4.0 eV for Ni(CO)4 → Ni + 4 CO, over twice CCSD(T)'s 1.9. No scored case had Co.", "enthalpy_at_25_°C_eV": {"ωB97M-V": -1.11, "ωB97M(2)": -0.45}}}, "doses": [{"dose": "Ni(acac)2", "sum": "Ni(acac)2(g) + 3 Al* → NiAl(s) + 2 Al(acac)*", "steps": [{"step": "Ni(acac)2(g) → Ni(acac)2*", "rev-vdW-DF2": [-6.69, 0.0, 3.7, 3.7, 3.6], "r²SCAN+rVV10": [-7.03, 0.0, 3.7, 3.7, 3.6], "optB88-vdW": [-6.88, 0.0, 3.7, 3.7, 3.6], "RPBE": [-3.77, 0.0, 3.7, 3.7, 3.6]}, {"step": "Ni(acac)2* → Ni(acac)* + acac*", "rev-vdW-DF2": [-0.8, 0.35, 9.2, 9.9, 10.3], "r²SCAN+rVV10": [-0.6, 0.47, 8.0, 8.8, 9.4], "optB88-vdW": [-0.92, 0.34, 9.4, 10.0, 10.4], "RPBE": [-0.91, 0.35, 9.2, 9.8, 10.3], "bonds_at_the_saddle": "Ni–O 2.77 Å", "log10_prefactor": 12.9}, {"step": "Ni(acac)* → Ni* + acac*", "rev-vdW-DF2": [-0.41, 0.23, 10.3, 10.7, 11.0], "r²SCAN+rVV10": [-0.22, 0.27, 9.9, 10.4, 10.7], "optB88-vdW": [-0.51, 0.23, 10.2, 10.7, 11.0], "RPBE": [-0.31, 0.22, 10.4, 10.8, 11.1], "bonds_at_the_saddle": "Ni–O 2.24 Å", "log10_prefactor": 12.7}, {"step": "Al* + acac* → Al(acac)*", "times": "2", "note": "Its top is the highest of several saddles.", "rev-vdW-DF2": [0.66, 1.05, 2.2, 4.2, 5.7], "r²SCAN+rVV10": [0.66, 1.21, 0.5, 2.8, 4.5], "optB88-vdW": [0.73, 1.06, 2.1, 4.2, 5.6], "RPBE": [0.7, 1.08, 1.9, 4.0, 5.5], "bonds_at_the_saddle": "Al–O 1.88 Å", "log10_prefactor": 13.5}, {"step": "Ni* → Ni(s)", "reaction_energy_eV": {"rev-vdW-DF2": 0.21, "r²SCAN+rVV10": -0.05, "optB88-vdW": 0.28, "RPBE": 0.38}}, {"step": "Ni(s) + Al* → NiAl(s)", "reaction_energy_eV": {"rev-vdW-DF2": -0.79, "r²SCAN+rVV10": -0.84, "optB88-vdW": -0.71, "RPBE": -0.78}}]}, {"dose": "Al(N(CH3)2)3", "sum": "3/2 [Al(N(CH3)2)3]2(g) + 2 Al(acac)* → 2 Al(N(CH3)2)2(acac)(g) + Al(N(CH3)2)3* + 2 Al(N(CH3)2)*", "steps": [{"step": "[Al(N(CH3)2)3]2(g) → 2 Al(N(CH3)2)3*", "times": "3/2", "rev-vdW-DF2": [-4.9, 0.0, 4.7, 4.6, 4.3], "r²SCAN+rVV10": [-5.15, 0.0, 4.7, 4.6, 4.5], "optB88-vdW": [-5.0, 0.0, 4.7, 4.6, 4.5], "RPBE": [-2.59, 0.0, -0.3, -1.7, -2.7]}, {"step": "Al(N(CH3)2)3* → Al(N(CH3)2)2* + N(CH3)2*", "times": "2", "rev-vdW-DF2": [-0.37, 0.66, 6.6, 7.8, 8.6], "r²SCAN+rVV10": [-0.41, 0.74, 5.7, 7.1, 8.0], "optB88-vdW": [-0.26, 0.66, 6.6, 7.8, 8.6], "RPBE": [-0.29, 0.54, 7.8, 8.8, 9.5], "bonds_at_the_saddle": "Al–N 3.28 Å", "log10_prefactor": 13.6}, {"step": "Al(N(CH3)2)2* → Al(N(CH3)2)* + N(CH3)2*", "times": "2", "rev-vdW-DF2": [-0.15, 0.84, 5.0, 6.5, 7.5], "r²SCAN+rVV10": [-0.14, 0.98, 3.5, 5.2, 6.5], "optB88-vdW": [-0.14, 0.84, 5.0, 6.5, 7.5], "RPBE": [-0.14, 0.95, 3.8, 5.5, 6.7], "bonds_at_the_saddle": "Al–N 2.85 Å", "log10_prefactor": 13.9}, {"step": "Al(acac)* + N(CH3)2* → Al(N(CH3)2)(acac)*", "times": "2", "rev-vdW-DF2": [-0.22, 0.59, 6.7, 7.8, 8.5], "r²SCAN+rVV10": [-0.36, 0.67, 5.9, 7.1, 7.9], "optB88-vdW": [-0.36, 0.54, 7.2, 8.2, 8.9], "RPBE": [-0.38, 0.75, 5.0, 6.4, 7.4], "bonds_at_the_saddle": "Al–N 3.29 Å", "log10_prefactor": 13.0}, {"step": "Al(N(CH3)2)(acac)* + N(CH3)2* → Al(N(CH3)2)2(acac)*", "times": "2", "rev-vdW-DF2": [0.28, 0.85, 3.3, 5.0, 6.1], "r²SCAN+rVV10": [0.31, 0.96, 2.2, 4.1, 5.3], "optB88-vdW": [0.33, 0.89, 3.0, 4.7, 5.9], "RPBE": [0.44, 0.94, 2.4, 4.2, 5.5], "bonds_at_the_saddle": "Al–N 3.31 Å", "log10_prefactor": 12.5}, {"step": "Al(N(CH3)2)2(acac)* → Al(N(CH3)2)2(acac)(g)", "times": "2", "rev-vdW-DF2": [4.11, 4.11, -21.7, -14.1, -8.8], "r²SCAN+rVV10": [4.47, 4.47, -25.5, -17.3, -11.5], "optB88-vdW": [4.27, 4.27, -23.4, -15.5, -10.0], "RPBE": [1.6, 1.6, 5.1, 8.0, 10.0], "log10_prefactor": 22.0}]}, {"dose": "H2", "sum": "Al(N(CH3)2)3* + 2 Al(N(CH3)2)* + 5/2 H2(g) → 3 Al* + 5 HN(CH3)2(g)", "steps": [{"step": "Al(N(CH3)2)3* → Al(N(CH3)2)2* + N(CH3)2*", "values": "as above"}, {"step": "Al(N(CH3)2)2* → Al(N(CH3)2)* + N(CH3)2*", "values": "as above"}, {"step": "H2(g) → H2*", "times": "5/2", "rev-vdW-DF2": [-0.04, 0.0, 5.8, 5.7, 5.7], "r²SCAN+rVV10": [-0.03, 0.0, 5.8, 5.7, 5.7], "optB88-vdW": [-0.05, 0.0, 5.8, 5.7, 5.7], "RPBE": [0.0, 0.0, 5.8, 5.7, 5.7]}, {"step": "H2* → 2 H*", "times": "5/2", "rev-vdW-DF2": [-1.0, 0.2, 8.2, 8.5, 8.6], "r²SCAN+rVV10": [-1.13, 0.22, 7.9, 8.3, 8.5], "optB88-vdW": [-1.07, 0.22, 8.0, 8.3, 8.5], "RPBE": [-0.84, 0.32, 6.9, 7.4, 7.7], "bonds_at_the_saddle": "H–H 0.83 Å", "log10_prefactor": 10.2}, {"step": "Al(N(CH3)2)* + H* → Al* + HN(CH3)2*", "times": "5", "note": "Its top is the highest of several saddles.", "rev-vdW-DF2": [0.19, 1.42, -0.7, 1.9, 3.7], "r²SCAN+rVV10": [0.19, 1.51, -1.6, 1.2, 3.1], "optB88-vdW": [0.25, 1.5, -1.5, 1.2, 3.2], "RPBE": [-0.02, 1.03, 3.5, 5.3, 6.7], "bonds_at_the_saddle": "Al–N 1.91 Å, N–H 1.51 Å", "log10_prefactor": 14.4}, {"step": "HN(CH3)2* → HN(CH3)2(g)", "times": "5", "rev-vdW-DF2": [1.41, 1.41, 3.0, 5.4, 7.1], "r²SCAN+rVV10": [1.52, 1.52, 1.9, 4.5, 6.3], "optB88-vdW": [1.45, 1.45, 2.7, 5.1, 6.8], "RPBE": [0.72, 0.72, 10.4, 11.5, 12.3], "log10_prefactor": 17.8}, {"step": "Al* + N(CH3)2* → Al(N(CH3)2)*", "times": "2", "rev-vdW-DF2": [0.43, 1.22, 0.6, 2.9, 4.4], "r²SCAN+rVV10": [0.45, 1.4, -1.2, 1.4, 3.1], "optB88-vdW": [0.45, 1.23, 0.6, 2.9, 4.4], "RPBE": [0.48, 1.24, 0.5, 2.7, 4.3], "bonds_at_the_saddle": "Al–N 2.94 Å", "log10_prefactor": 13.6}]}]}, "competing_reactions": {"fastest_steps_of_each_reactant_and_ligand": {"Ni(acac)2*": [{"step": "Ni(acac)2* → Ni(acac)* + acac*", "values": "as above"}, {"step": "Ni(acac)2* → Ni(CH3C(O)CHC(CH2)O)(acac)* + H*", "rev-vdW-DF2": [-0.5, 0.84, 5.4, 6.7, 7.6], "r²SCAN+rVV10": [-0.54, 0.96, 4.1, 5.6, 6.7], "optB88-vdW": [-0.58, 0.81, 5.7, 6.9, 7.7], "RPBE": [-0.48, 0.92, 4.6, 6.0, 7.0], "bonds_at_the_saddle": "C–H 1.67 Å", "log10_prefactor": 14.0}, {"step": "Ni(acac)2* + H* → Ni(acac)* + Hacac*", "note": "Its top isn't a converged saddle, but is held where a learned potential's was.", "rev-vdW-DF2": [0.01, -14.9, -9.9, -6.5], "r²SCAN+rVV10": [0.09, 2.7, -15.6, -10.5, -7.0], "optB88-vdW": [0.08, 2.75, -16.1, -11.0, -7.3], "RPBE": [-0.29, 2.56, -14.1, -9.2, -5.9], "log10_prefactor": 13.2}, {"step": "Ni(acac)2* → Ni(acac)2(g)", "rev-vdW-DF2": [6.69, 6.69, -50.5, -37.9, -29.1], "r²SCAN+rVV10": [7.03, 7.03, -54.1, -40.9, -31.6], "optB88-vdW": [6.88, 6.88, -52.5, -39.6, -30.5], "RPBE": [3.77, 3.77, -19.4, -12.2, -7.3], "log10_prefactor": 20.9}], "Al(N(CH3)2)3*": [{"step": "Al(N(CH3)2)3* → Al(N(CH3)2)2* + N(CH3)2*", "values": "as above"}, {"step": "Al(N(CH3)2)3* → Al(N(CH3)2)3(g)", "rev-vdW-DF2": [3.4, 3.4, -16.4, -10.2, -5.9], "r²SCAN+rVV10": [3.63, 3.63, -18.8, -12.2, -7.6], "optB88-vdW": [3.52, 3.52, -17.6, -11.2, -6.8], "RPBE": [1.72, 1.72, 1.5, 4.6, 6.7], "log10_prefactor": 19.7}], "H2*": [{"step": "H2* → H2(g)", "rev-vdW-DF2": [0.04, 0.04, 11.3, 11.2, 11.1], "r²SCAN+rVV10": [0.03, 0.03, 11.4, 11.3, 11.2], "optB88-vdW": [0.05, 0.05, 11.2, 11.1, 11.0], "RPBE": [0.0, 0.0, 11.7, 11.5, 11.4], "log10_prefactor": 11.5}, {"step": "H2* → 2 H*", "values": "as above"}], "acac*": [{"step": "acac* → CH3CCHC(CH3)O* + O*", "rev-vdW-DF2": [-0.98, 0.25, 10.6, 11.0, 11.4], "r²SCAN+rVV10": [-1.04, 0.26, 10.5, 11.0, 11.3], "optB88-vdW": [-1.03, 0.19, 11.3, 11.6, 11.8], "RPBE": [-1.25, 0.22, 10.9, 11.3, 11.6], "bonds_at_the_saddle": "C–O 2.06 Å", "log10_prefactor": 13.3}, {"step": "acac* → CH3C(CH)O* + CH3CO*", "rev-vdW-DF2": [-0.49, 0.42, 9.3, 10.2, 10.8], "r²SCAN+rVV10": [-0.61, 0.32, 10.4, 11.1, 11.5], "optB88-vdW": [-0.53, 0.43, 9.3, 10.1, 10.7], "RPBE": [-0.87, 0.11, 12.7, 12.9, 13.1], "bonds_at_the_saddle": "C–C 2.23 Å", "log10_prefactor": 13.9}, {"step": "acac* → CH3C(O)CHC(CH2)O* + H*", "rev-vdW-DF2": [-0.83, 0.74, 6.4, 7.5, 8.4], "r²SCAN+rVV10": [-0.97, 0.8, 5.8, 7.1, 8.0], "optB88-vdW": [-0.81, 0.78, 6.0, 7.2, 8.1], "RPBE": [-0.76, 0.73, 6.5, 7.6, 8.4], "bonds_at_the_saddle": "C–H 1.58 Å", "log10_prefactor": 14.1}], "N(CH3)2*": [{"step": "N(CH3)2* → CH3NCH2* + H*", "rev-vdW-DF2": [-0.5, 0.85, 5.6, 7.0, 7.9], "r²SCAN+rVV10": [-0.53, 0.9, 5.0, 6.5, 7.5], "optB88-vdW": [-0.57, 0.83, 5.8, 7.1, 8.1], "RPBE": [-0.38, 0.82, 5.9, 7.2, 8.1], "bonds_at_the_saddle": "C–H 1.85 Å", "log10_prefactor": 14.4}]}, "the_precursor_alone": {"about": "One dose and purge of the precursor on the clean face at 400 °C, in rev-vdW-DF2's simulation.", "gases_given_off_less_taken_up_per_nm2": {"H2(g)": 4.8, "Ni(acac)2(g)": -2.6, "CH3CCH(g)": 1.7, "CH3CHO(g)": 1.0, "C2H2(g)": 0.71, "CH2CCHCCH(g)": 0.49}, "left_on_each_nm2": {"O*": 6.8, "Ni*": 3.9, "CHCCHCC*": 1.7, "Al(acac)*": 1.3}, "doubt": "For its gases to leave at 400 °C, the model's crowding has to weaken their binding: CH2CCHCCH's by at least 1.7 eV. On a real face they may stay, or react in another way.", "one_of_its_routes": "2 NiAl(s) + Ni(acac)2(g) → 2 Al(acac)* + 3 Ni*", "steps": [{"step": "Ni(acac)2(g) → Ni(acac)2*", "values": "as above"}, {"step": "Ni(acac)2* → Ni(acac)* + acac*", "values": "as above"}, {"step": "Ni(acac)* → Ni* + acac*", "values": "as above"}, {"step": "Al* + acac* → Al(acac)*", "times": "2", "values": "as above"}, {"step": "1/4 Ni3Al4(s) → 3/4 Ni(s) + Al*", "times": "8/3", "reaction_energy_eV": {"rev-vdW-DF2": 0.59, "r²SCAN+rVV10": 0.63, "optB88-vdW": 0.53, "RPBE": 0.58}}, {"step": "Ni(s) → Ni*", "times": "2", "reaction_energy_eV": {"rev-vdW-DF2": -0.21, "r²SCAN+rVV10": 0.05, "optB88-vdW": -0.28, "RPBE": -0.38}}, {"step": "3 NiAl(s) + Al* → Ni3Al4(s)", "times": "2/3", "reaction_energy_eV": {"rev-vdW-DF2": 0.03, "r²SCAN+rVV10": 0.0, "optB88-vdW": 0.02, "RPBE": 0.04}}]}, "by_thermodynamics": {"about": "Each reactant's most favourable overall reaction by itself or with the film, whatever its rate, among the calculated solids and this network's gases, by rev-vdW-DF2's free energy at 300 °C.", "Ni(acac)2": {"reaction": "49/6 NiAl(s) + Ni(acac)2(g) → 11/6 Ni5Al3(s) + 4/3 Al2O3(s) + 13/2 C(s) + 7/2 CH4(g)", "electronic energy, and free energy at 200, 300 and 400 °C with each gas at 1 bar, in eV": {"rev-vdW-DF2": [-14.04, -14.95, -15.09, -15.22], "r²SCAN+rVV10": [-14.56, -15.47, -15.61, -15.74], "optB88-vdW": [-14.87, -15.79, -15.92, -16.05], "RPBE": [-11.12, -12.04, -12.17, -12.3]}, "agreement": "The functionals agree on the sign at 300 °C, where they differ by up to 3.75 eV, or 26% of its mean size."}, "Al(N(CH3)2)3": {"reaction": "10 NiAl(s) + [Al(N(CH3)2)3]2(g) → 2 Ni5Al3(s) + 6 AlN(s) + 3 C(s) + 9 CH4(g)", "electronic energy, and free energy at 200, 300 and 400 °C with each gas at 1 bar, in eV": {"rev-vdW-DF2": [-14.63, -19.82, -20.74, -21.63], "r²SCAN+rVV10": [-15.45, -20.65, -21.56, -22.46], "optB88-vdW": [-15.64, -20.83, -21.74, -22.64], "RPBE": [-13.9, -19.09, -20.0, -20.9]}, "agreement": "The functionals agree on the sign at 300 °C, where they differ by up to 1.74 eV, or 8% of its mean size."}, "H2": "none"}, "decomposition_in_the_gas": {"method": "Single points in Gaussian bases in our DFT code, on PBE0-D3(BJ) structures, for the single steps that a search with the learned potential OrbMol-v2 found likeliest. Saddles have transition-state theory's rates, and bonds that break without one a ceiling, from rejoining at every collision. The rates are for 10 Pa of the vapour in 100 Pa of N2, and are forward ones alone, so less is lost where the products rejoin. Surfaces, chains and routes of several steps aren't counted, and can be far faster. Against 5 measured rates of silanes' and aluminium alkyls' eliminations at high pressure, the rates were off by a mean factor of 18.1 in ωB97M-V, 19.8 in PBE0-D3(BJ) and 86.0 in r²SCAN-D4. As free-energy barriers, in ωB97M-V, 8 differences between them of over 0.2 eV (0.68 on average) were 29% off, and 100% had the right sign. So ωB97M-V missed our pass mark (tenfold, with differences under 50% off and 85% right in sign). No transition metal's rate was checked, nor the slowing at low pressure. These rates aren't in the simulation.", "Ni(acac)2": {"fastest_at_400_°C": "Ni(acac)2 → Ni(acac)(CH3) + CH3C(O)CHCO", "doubts": ["Some of these results are doubtful; see the notes after them."], "log10 of a ceiling on the calculated channels' forward rate per second at 200, 300 and 400 °C": {"ωB97M-V": [-10.2, -6.0, -3.0], "PBE0-D3(BJ)": [-9.4, -5.3, -2.4], "r²SCAN-D4": [-10.0, -4.3, -0.3], "ωB97M(2)": [-12.4, -6.2, -1.9], "CCSD(T)": [-10.5, -4.7, -0.6]}, "notes_on_the_results": {"doubts": ["The fastest channel, Ni(acac)2 → Ni(acac)(CH3) + CH3C(O)CHCO, needs a change of spin, so its real rate may be lower by many powers of ten.", "ωB97M-V's barrier of Ni(acac)2 → Ni(acac)(CH3) + CH3C(O)CHCO is 31 kJ/mol above CCSD(T)'s 192 (both electronic), so the main value is unsure."]}}, "Al(N(CH3)2)3": {"fastest_at_400_°C": "Al(N(CH3)2)3 → AlH(N(CH3)2)2 + CH3NCH2", "doubts": ["These are the rates of the route through single Al(N(CH3)2)3 alone, and neither the vapour's rate nor a ceiling on it: at 300 °C it's mostly oligomers, which may decompose far faster by themselves.", "Some of these results are doubtful; see the notes after them."], "log10 of the calculated channels' forward rate per second at 200, 300 and 400 °C": {"ωB97M-V": [-10.5, -5.0, -1.2], "PBE0-D3(BJ)": [-9.6, -4.3, -0.5], "r²SCAN-D4": [-8.3, -3.2, 0.4], "ωB97M(2)": [-10.5, -5.0, -1.2], "CCSD(T)": [-10.8, -5.3, -1.4]}, "notes_on_the_results": {"doubts": ["The splitting of Al2(N(CH3)2)6 isn't counted as decomposition. In ωB97M-V, under 0.1% of the formula units in 10 Pa are single Al(N(CH3)2)3 at 100 °C, and 16.8% at 400 °C. The total lacks their reactions with each other, and the oligomers' own channels."]}}, "H2": {"fastest_at_400_°C": "H2 → 2 H", "log10 of a ceiling on the calculated channels' forward rate per second at 200, 300 and 400 °C": {"ωB97M-V": [-39.8, -31.6, -25.8], "PBE0-D3(BJ)": [-38.0, -30.1, -24.5], "r²SCAN-D4": [-39.4, -31.3, -25.6], "ωB97M(2)": [-39.8, -31.6, -25.8], "CCSD(T)": [-40.2, -31.9, -26.1]}}}}, "simulated_growth": {"about": "Simulated every 25 °C. Growth is the metal's atoms a nm² in the last cycle, and counts from 0.15. It's unlimited, as in chemical vapour deposition, if it's over 30 or if a dose of the precursor by itself still deposits over a quarter as much after 200 to 1,900 s of it, on the shared steps, which lack any traps or routes that this cycle's add. That deposit may then still be changing, by tenfold or more. What one reactant deposits otherwise is named at about that share, and etching is a net loss of the metal. Such rates assume an endless supply of gas. Self-limited growth needn't be saturated, since the cycle may clear the residues that stop a reactant by itself. A window is where growth is self-limited, the metal's share of the deposit is within 9 at.% of the film's, the precursor doesn't go on depositing with its residues, and no foreign solid is named. One is named only if it's favoured at the end of every dose (in unlimited growth, of the precursor's), among the elements and the incomplete set of compounds, nearly all binary, that were calculated. The face also has to hold over one atom a nm² of each of its foreign elements, even if only in whole ligands, so a solid may be favoured within a window too. Of several, the one that gains most for each of its atoms is named, though another may be more stable. Where the cycles swing, and no solid passes that test in all of them, one that passes it in over half of them is named. All four functionals put every checked deposition from a halide, a carbonyl or RuO4 too far uphill, by about half of its enthalpy's mean size, so a lack of growth, or etching, may be false even where they agree.", "doubt": "As the precursor lands, a ligand already lets go of much of its hold on the metal, so its binding includes that, and its first barriers aren't those of the whole molecule. Whether a search finds such a form is partly chance, and can make similar precursors' binding differ by over 2 eV. The precursor's carbon has no sink in the model's main runs, so any that stays shuts the face, and limits the growth by assumption. A lack of deposition by the precursor alone, or a window's upper end, is therefore no sign that it's stable. In the other limit, if its carbon can also become graphite with no barrier, which may be too easy, the precursor alone still stops up to 650 °C in rev-vdW-DF2. Other residues, or fragments that don't reach bare C, can still shut the face, so that is no sign of stability either. Near or below the simulated amounts of O*, DFT's layers rebuild the face or react, so their saturation is unsure, and a real face may go on reacting.", "rev-vdW-DF2": {"outcomes": {"50 to 150 °C": "no growth of NiAl, with solid C favoured", "175 to 200 °C": "no growth of NiAl, with solid C favoured; the co-reactant by itself, from the clean face, goes on depositing its own metal", "225 to 300 °C": "no growth of NiAl, with solid Al2O3 favoured", "325 to 475 °C": "no growth of NiAl, with solid Al2O3 favoured; the co-reactant by itself, from the clean face, goes on depositing its own metal", "500 to 525 °C": "no growth of NiAl, with solid Al2O3 favoured", "550 °C": "the cycles deposit an excess of the co-reactant's metal, with solid Al2O3 favoured", "575 °C": "the cycles deposit an excess of the co-reactant's metal, off the film's composition, with solid Al2O3 favoured", "600 °C": "the cycles deposit an excess of the co-reactant's metal, off the film's composition, with solid C favoured", "625 °C": "the cycles deposit an excess of the co-reactant's metal, off the film's composition, with solid AlN favoured", "650 °C": "the cycles deposit an excess of the co-reactant's metal, off the film's composition, with solid C favoured"}, "°C": [100, 150, 200, 250, 300, 350, 400], "Ni in a cycle": [0, 0, 0.0055, 0, 0.0063, 0.021, 0], "Al in a cycle": [0, 0, 0.0055, 0, 0.12, 0.47, 0.52], "Ni from the precursor alone, with no sink for its carbon": [-0.024, 0, 0, 0, 0, 0, 0], "Ni from the precursor alone, if its residues can form solids, and its carbon graphite, with no barrier": [-0.024, 0, 0, 0, 0, 0, 0], "atoms from Al(N(CH3)2)3 alone, in one dose after a long exposure of the clean face": [0, 0.018, 0.99, -0.0077, 0, 2.5, 2.6], "still_changing_in_the_last_cycle": "300 to 400 °C", "earlier_cycles_that_did_grow_where_the_last_doesn't,_if_ten_or_more": {"350 °C": 61, "375 °C": 46, "400 °C": 33}, "where_the_layer_swings_from_cycle_to_cycle_so_that_the_last_ones'_mean_is_given": "575 and 625 °C", "C left in broken ligands by its first dose": [11, 10, 10, 9.8, 9.5, 9.0, 8.5], "at_400_°C_where_the_cycles_give_no_growth": {"left_on_each_nm2": {"O*": 12, "Al*": 10, "AlH*": 0.16, "Al(N(CH3)2)*": 0.15}, "most_limiting_step": "The face is still slowly filling with O, of which the doses remove less than they bring."}}, "r²SCAN+rVV10": {"outcomes": {"50 °C": "no growth of NiAl, with solid Al2O3 favoured", "75 to 250 °C": "no growth of NiAl, with solid C favoured", "275 to 300 °C": "no growth of NiAl, with solid Al2O3 favoured; the co-reactant by itself, from the clean face, goes on depositing its own metal", "325 °C": "the cycles deposit an excess of the co-reactant's metal, with solid Al2O3 favoured; the co-reactant by itself, from the clean face, goes on depositing its own metal", "350 to 475 °C": "no growth of NiAl, with solid Al2O3 favoured; the co-reactant by itself, from the clean face, goes on depositing its own metal", "500 to 600 °C": "the cycles deposit an excess of the co-reactant's metal, with solid Al2O3 favoured; the co-reactant by itself, from the clean face, goes on depositing its own metal", "625 °C": "the cycles deposit an excess of the co-reactant's metal, off the film's composition, with solid C favoured; the co-reactant by itself, from the clean face, goes on depositing its own metal", "650 °C": "the cycles deposit an excess of the co-reactant's metal, off the film's composition, with solid AlN favoured; the co-reactant by itself, from the clean face, goes on depositing its own metal"}, "°C": [100, 150, 200, 250, 300, 350, 400], "Ni in a cycle": [0, 0, 0, 0, 0, 0.0067, 0], "Al in a cycle": [0, 0, 0, 0, 0.75, 0.97, 0.49], "Ni from the precursor alone, with no sink for its carbon": [0, 0, 0, 0, 0, 0, 0], "Ni from the precursor alone, if its residues can form solids, and its carbon graphite, with no barrier": [0, 0, 0, 0, 0, 0, 0], "atoms from Al(N(CH3)2)3 alone, in one dose after a long exposure of the clean face": [0, 0.017, 0.14, 0.13, 1.2, 13, 74], "still_changing_in_the_last_cycle": "175 and 350 to 400 °C", "earlier_cycles_that_did_grow_where_the_last_doesn't,_if_ten_or_more": {"350 °C": 58, "375 °C": 37, "400 °C": 15}, "C left in broken ligands by its first dose": [12, 12, 10, 9.0, 8.8, 8.6, 8.3], "at_400_°C_where_the_cycles_give_no_growth": {"left_on_each_nm2": {"O*": 12, "Al*": 8.7, "Al(N(CH3)2)*": 0.49, "Al(N(CH3)2)2*": 0.37}, "most_limiting_step": "None was found within a few cycles, but making OH* + H* → H2O* ten times faster both ways helps later. Over the last 20 of 200 more cycles the mean growth is 1.3e-05 with that haste, and 3.6e-06 without. No other step was followed so long."}}, "optB88-vdW": {"outcomes": {"50 to 75 °C": "no growth of NiAl, with solid Al2O3 favoured", "100 to 275 °C": "no growth of NiAl, with solid C favoured", "300 °C": "no growth of NiAl, with solid Al2O3 favoured", "325 °C": "no growth of NiAl, with solid C favoured", "350 °C": "no growth of NiAl, with solid Al2O3 favoured", "375 °C": "no growth of NiAl, with solid Al2O3 favoured; a dose converts or removes nearly all of the main solid within reach, so the amounts may depend on that assumed depth", "400 to 525 °C": "no growth of NiAl, with solid Al2O3 favoured", "550 to 575 °C": "self-limited growth, off the film's composition, with solid Al2O3 favoured", "600 °C": "self-limited growth, off the film's composition, with solid C favoured", "625 °C": "the cycles deposit an excess of the co-reactant's metal, off the film's composition, with solid C favoured", "650 °C": "the cycles deposit an excess of the co-reactant's metal, off the film's composition, with solid Al4C3 favoured; a dose converts or removes nearly all of the main solid within reach, so the amounts may depend on that assumed depth"}, "°C": [100, 150, 200, 250, 300, 350, 400], "Ni in a cycle": [0, 0, 0, 0, 0, 0.02, 0], "Al in a cycle": [0, 0, 0, 0, 0.0055, 0.052, 0.03], "Ni from the precursor alone, with no sink for its carbon": [0, 0, 0, 0, 0, 0, 0], "Ni from the precursor alone, if its residues can form solids, and its carbon graphite, with no barrier": [0, 0, 0, 0, 0, 0, 0], "still_changing_in_the_last_cycle": "125 and 325 to 525 °C", "earlier_cycles_that_did_grow_where_the_last_doesn't,_if_ten_or_more": {"350 °C": 19, "375 °C": 48, "400 °C": 35}, "where_the_layer_swings_from_cycle_to_cycle_so_that_the_last_ones'_mean_is_given": "650 °C", "C left in broken ligands by its first dose": [11, 11, 6.9, 6.0, 5.9, 5.4, 5.6], "at_400_°C_where_the_cycles_give_no_growth": {"left_on_each_nm2": {"O*": 12, "Al*": 7.3, "AlH*": 1.0}, "most_limiting_step": "The face is still slowly filling with O, of which the doses remove less than they bring."}}, "RPBE": {"outcomes": {"50 to 100 °C": "no growth of NiAl, with solid C favoured", "125 to 425 °C": "no growth of NiAl, with solid Al2O3 favoured", "450 to 475 °C": "no growth of NiAl, with solid Al2O3 favoured; the co-reactant by itself, from the clean face, goes on depositing its own metal", "500 to 525 °C": "the cycles deposit an excess of the co-reactant's metal, with solid Al2O3 favoured; the co-reactant by itself, from the clean face, goes on depositing its own metal", "550 to 575 °C": "the cycles deposit an excess of the co-reactant's metal, off the film's composition, with solid Al2O3 favoured", "600 to 650 °C": "the cycles deposit an excess of the co-reactant's metal, off the film's composition, with solid C favoured"}, "°C": [100, 150, 200, 250, 300, 350, 400], "Ni in a cycle": [0, 0, -0.0077, 0, 0, 0, 0], "Al in a cycle": [0, 0, -0.0079, 0, 0.018, 0.08, 0.11], "Ni from the precursor alone, with no sink for its carbon": [0, 0, 0, 0, 0, 0, 0], "Ni from the precursor alone, if its residues can form solids, and its carbon graphite, with no barrier": [0, 0, 0, 0, 0, 0, 0], "atoms from Al(N(CH3)2)3 alone, in one dose after a long exposure of the clean face": [0, 0.03, 0.025, 0.12, 0.0065, 0.015, 0.029], "still_changing_in_the_last_cycle": "225 and 325 to 400 °C", "C left in broken ligands by its first dose": [11, 6.4, 4.5, 3.1, 3.3, 2.4, 0.92], "at_400_°C_where_the_cycles_give_no_growth": {"left_on_each_nm2": {"O*": 12, "Al*": 9.1, "AlH*": 0.84}, "most_limiting_step": "The face is still slowly filling with O, of which the doses remove less than they bring."}}, "rev-vdW-DF2, if every adsorbate crowds every other": {"50 to 325 °C": "no growth of NiAl, with solid C favoured", "350 to 450 °C": "no growth of NiAl, with solid C favoured; the co-reactant by itself, from the clean face, goes on depositing its own metal", "475 °C": "no growth of NiAl, with solid Al2O3 favoured; the co-reactant by itself, from the clean face, goes on depositing its own metal", "500 to 600 °C": "no growth of NiAl, with solid Al2O3 favoured", "625 to 650 °C": "no growth of NiAl, with solid Al2O3 favoured; the co-reactant by itself, from the clean face, goes on depositing its own metal"}}, "one_simulated_cycle": {"about": "Cycle 100 of rev-vdW-DF2's simulation at 400 °C, on each nm². Only the largest amounts are given.", "doses": [{"dose": "Ni(acac)2", "gases_given_off_less_taken_up": {"H2(g)": 0.043}, "left_after_its_purge": {"O*": 12, "Al*": 10, "Al(N(CH3)2)*": 0.15, "AlH*": 0.075}, "change_in_solids": {"Al(s)": 0.087}}, {"dose": "Al(N(CH3)2)3", "gases_given_off_less_taken_up": {"[Al(N(CH3)2)3]2(g)": -0.56, "Al(N(CH3)2)3(g)": -0.12, "AlH(N(CH3)2)2(g)": 0.066, "CH3NCH2(g)": 0.053, "H2(g)": 0.027, "HN(CH3)2(g)": 0.0085}, "left_after_its_purge": {"O*": 12, "Al*": 10, "Al(N(CH3)2)*": 1.9, "Al(N(CH3)2)2*": 0.43, "Al(N(CH3)2)3*": 0.3}, "change_in_solids": {"Al(s)": -1.2}}, {"dose": "H2", "gases_given_off_less_taken_up": {"HN(CH3)2(g)": 1.9, "H2(g)": -1.2, "Al(N(CH3)2)3(g)": 0.33, "AlH(N(CH3)2)2(g)": 0.31, "AlH2(N(CH3)2)(g)": 0.0057}, "left_after_its_purge": {"O*": 12, "Al*": 10, "AlH*": 0.16, "Al(N(CH3)2)*": 0.15}, "change_in_solids": {"Al(s)": 1.7}}]}, "simulated_window_up_to_400_°C": {"rev-vdW-DF2": "none", "r²SCAN+rVV10": "none", "optB88-vdW": "none", "RPBE": "none", "agreement": "No functional has one.", "rev-vdW-DF2, if every adsorbate crowds every other": "none"}}